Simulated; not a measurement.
{"formula": "PtCu5Ga2", "space_group": "Pbam", "property": "electric field gradients and quadrupole couplings", "method": {"name": "r²SCAN", "program": "dft", "known_error": "These runs use's own PAW data, which differ from the ground state's."}, "notes": ["The gradients are for atoms at rest. Vzz is the tensor's principal value of largest size. A coupling is the size of eQVzz/h, for the isotope's tabulated quadrupole moment Q (Stone, IAEA, INDC(NDS)-0833, 2021). A site's number counts its element's sites in the structure's order.", "Spin–orbit coupling is left out, which can move the gradients at and beside Pt. In our tests it moved some heavy elements' by next to nothing, and Bi's in Bi₂Se₃ by over half.", "We haven't compared a gradient at Pt with measurement, so the known error doesn't cover it."], "caution": "Some of these results are doubtful; see the notes after them.", "structure": {"cell": {"a": 5.234, "b": 10.536, "c": 3.679}, "sites": [["Pt", "2a", 0, 0, 0], ["Cu", "2c", 0, 0.5, 0], ["Cu", "4g", 0.0085, 0.2549, 0], ["Cu", "4h", 0.2374, 0.6326, 0.5], ["Ga", "4h", 0.2443, 0.8758, 0.5]], "relaxed_in": "r²SCAN", "starting_structure": "a calculated one from the Alexandria database"}, "values": {"sites": {"Pt": {"Vzz_1e21_V_per_m2": -11.5, "asymmetry": 0.6, "Vzz_axis": "at 89° to its shortest bond (to Ga)"}, "Cu1": {"Vzz_1e21_V_per_m2": -4.52, "asymmetry": 0.4, "isotope": "63Cu", "quadrupole_coupling_size_MHz": 24.1, "highest_NQR_line_MHz": 12.3}, "Cu2": {"Vzz_1e21_V_per_m2": -3.39, "asymmetry": 0.22, "isotope": "63Cu", "quadrupole_coupling_size_MHz": 18.0, "highest_NQR_line_MHz": 9.09}, "Cu3": {"Vzz_1e21_V_per_m2": -3.42, "asymmetry": 0.64, "isotope": "63Cu", "quadrupole_coupling_size_MHz": 18.2, "highest_NQR_line_MHz": 9.68}, "Ga": {"Vzz_1e21_V_per_m2": 3.29, "asymmetry": 0.44, "isotope": "69Ga", "quadrupole_coupling_size_MHz": 13.6, "highest_NQR_line_MHz": 7.03}}}, "ground_state": {"method": "r²SCAN", "program": "dft", "energy_above_hull_meV_per_atom": 24, "magnetic_order": "none"}, "notes_on_the_results": {"notes": ["By Löwdin's projections in the DFT code, Pt's d orbitals hold 9.12 electrons, and dxy + dx²−y² − (dxz + dyz)/2 − dz² is −0.10, with z along the axis of Vzz. These counts move charge from anions to cations, so they compare only between sites with like neighbours, and to about 0.03 electron. A positive imbalance makes Vzz more positive, but uneven p orbitals, which aren't counted, often outweigh it.", "The gradient at Pt is what is left of large parts that cancel.", "At Cu1, Cu2, Cu3 and Ga, a coarser mesh of k-points may change the gradient by up to a quarter, or by 0.04 × 10²¹ V/m² where it is small."]}, "run_times": {"this_property": ["r²SCAN single point with electric field gradients (16 atoms, 864 k-points): 2.7 min on 4 vCPUs (Intel Xeon).", "r²SCAN single point with electric field gradients on a coarser k-mesh as a check (16 atoms, 420 k-points): 46 s on 4 vCPUs (Intel Xeon).", "r²SCAN single point (16 atoms, 420 k-points): 48 s on 16 vCPUs (Intel Xeon).", "Together these used 27 vCPU-minutes."]}}